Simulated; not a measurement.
{"formula": "Mg6InGa5", "space_group": "Immm", "property": "electric field gradients and quadrupole couplings", "method": {"name": "r²SCAN", "program": "dft", "known_error": "In our tests on 74 crystals, 83 quadrupole couplings of various elements lay typically 10% from the measured ones, and within 25% four times in five, though small ones can be far off."}, "notes": ["The gradients are for atoms at rest. Vzz is the tensor's principal value of largest size. A coupling is the size of eQVzz/h, for the isotope's tabulated quadrupole moment Q (Stone, IAEA, INDC(NDS)-0833, 2021). A site's number counts its element's sites in the structure's order.", "Spin–orbit coupling is left out, which can move the gradients at and beside In. In our tests it moved some heavy elements' by next to nothing, and Bi's in Bi₂Se₃ by over half."], "caution": "Some of these results are doubtful; see the notes after them.", "values": {"sites": {"Mg1": {"Vzz_1e21_V_per_m2": -0.16, "asymmetry": 0.34, "isotope": "25Mg", "quadrupole_coupling_size_MHz": 0.77, "highest_NQR_line_MHz": 0.226}, "Mg2": {"Vzz_1e21_V_per_m2": -0.1, "asymmetry": 0.68, "isotope": "25Mg", "quadrupole_coupling_size_MHz": 0.491, "highest_NQR_line_MHz": 0.137}, "In": {"Vzz_1e21_V_per_m2": -3.48, "asymmetry": 0.18, "isotope": "115In", "quadrupole_coupling_size_MHz": 64.9, "highest_NQR_line_MHz": 10.8}, "Ga1": {"Vzz_1e21_V_per_m2": -3.47, "asymmetry": 0.27, "Vzz_axis": "along b", "isotope": "69Ga", "quadrupole_coupling_size_MHz": 14.3, "highest_NQR_line_MHz": 7.25}, "Ga2": {"Vzz_1e21_V_per_m2": -2.48, "asymmetry": 0.3, "Vzz_axis": "along b", "isotope": "69Ga", "quadrupole_coupling_size_MHz": 10.2, "highest_NQR_line_MHz": 5.2}, "Ga3": {"Vzz_1e21_V_per_m2": -3.95, "asymmetry": 0.13, "Vzz_axis": "along b", "isotope": "69Ga", "quadrupole_coupling_size_MHz": 16.3, "highest_NQR_line_MHz": 8.19}}}, "structure": {"cell": {"a": 4.33, "b": 8.198, "c": 12.965}, "sites": [["Mg", "4g", 0, 0.2685, 0], ["Mg", "8l", 0, 0.2401, 0.3312], ["In", "2b", 0, 0.5, 0.5], ["Ga", "2c", 0.5, 0.5, 0], ["Ga", "4i", 0, 0, 0.1643], ["Ga", "4j", 0.5, 0, 0.3257]], "relaxed_in": "r²SCAN", "starting_structure": "a calculated one from the Alexandria database"}, "ground_state": {"method": "r²SCAN", "program": "dft", "energy_above_hull_meV_per_atom": 45, "magnetic_order": "none"}, "notes_on_the_results": {"notes": ["At Ga1, a coarser mesh of k-points changes the gradient by 8%.", "By Löwdin's projections, Ga1's p orbital along the axis of Vzz holds 1.15 electrons, and the two across it 0.87 each on average; Ga2's p orbital along the axis of Vzz holds 1.11 electrons, and the two across it 0.83 each on average; Ga3's p orbital along the axis of Vzz holds 1.16 electrons, and the two across it 0.84 each on average. These counts move charge from anions to cations, so they compare only between sites with like neighbours, and to about 0.03 electron. In our tests such counts followed large changes of a gradient, but not always those of about 10%.", "At Mg1, Mg2 and In, a coarser mesh of k-points may change the gradient by up to a quarter, or by 0.04 × 10²¹ V/m² where it is small.", "The remaining notes are on the crystal's structure and ground state.", "The crystal's relaxation began in space group C2/m with 12 atoms in the primitive cell, and ended within 0.03 Å of the higher symmetry of space group Immm."]}, "run_times": {"this_property": ["r²SCAN single point with electric field gradients, 2 runs (12 atoms): 11 s (400 k-points) and 12 s (864 k-points) on 16 vCPUs (AMD EPYC).", "r²SCAN single point (12 atoms, 384 k-points): 36 s on 4 vCPUs (AMD EPYC).", "Together these used 8.5 vCPU-minutes."]}}